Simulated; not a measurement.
{"formula": "ZnCr2O4", "space_group": "Fd-3m", "property": "the optical frequencies, with the atoms that move in each", "method": {"name": "lattice dynamics at Γ, starting from the crystal as relaxed in revPBE", "program": "our DFT code", "run_in": "revPBE", "as_run": ["Our DFT code calculated the vibrations at Γ by perturbation theory in revPBE, for the relaxed crystal, in its magnetic order and averaged over that order's domains."], "in_general": "The harmonic frequencies at the zone centre of the primitive cell are calculated in the ground state's own method and magnetic order, for a metal or an insulator. They leave out the longitudinal shift, anharmonicity and the rest of the zone, so they can't show that a crystal is stable. Against 15 or more crystals' measurements, r²SCAN's and HSE06's highest frequency was typically 2 or 3% off, more if soft. Our DFT code gives the force constants, or VASP the forces on displaced atoms, from which our own scripts take them. The scripts impose the crystal's symmetry and the acoustic sum rule, and find the modes."}, "notes": ["Our DFT code calculated the vibrations at Γ by perturbation theory in revPBE, for the relaxed crystal, in its magnetic order and averaged over that order's domains."], "structure": {"origin_choice": 2, "cell": {"a": 8.445}, "sites": [["Zn", "8a", 0.125, 0.125, 0.125], ["Cr", "16d", 0.5, 0.5, 0.5], ["O", "32e", 0.2618, 0.2618, 0.2618]], "relaxed_in": "revPBE", "starting_structure": "a measured one from the Crystallography Open Database"}, "values": {"lowest_optical_vibration_at_Γ_in_cm⁻¹": 165, "highest_vibration_at_Γ_without_the_longitudinal_shift_in_cm⁻¹": 630}, "notes_on_the_results": {"notes": ["Optical vibrations at Γ in cm⁻¹, each with the element that has the largest share of its kinetic energy: 165 (×3, 55% Zn), 169 (×3, 96% Zn), 200 (×3, 81% Cr), 273 (×2, 99% Cr), 325 (×3, 69% Cr), 397 (×3, 100% O), 398 (93% Cr), 415 (×3, 81% O), 415 (×2, 100% O), 445 (×3, 67% O), 447 (×2, 99% O), 461 (×3, 97% O), 552 (×3, 99% O), 556 (×3, 77% O), 601 (93% O), 630 (100% O). In a polar crystal these are the transverse frequencies.", "Each element's frequency in cm⁻¹, if one of its atoms moved in every primitive cell, all in step, with the other atoms held, as a root mean square over sites and directions: Zn 188, Cr 312 and O 461. The root mean square of all the frequencies at Γ, with the three acoustic ones as zero, is 393 cm⁻¹."]}, "run_times": {"this_calculation": ["Our DFT code, revPBE DFPT Γ-point phonons with their ground state (28 atoms, 64 k-points, spin-polarised): 13 min on 16 vCPUs (Intel Xeon)."]}}